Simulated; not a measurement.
{"formula": "ZnInGaO4", "space_group": "R3m", "property": "point defect", "of": {"defect": "W on In's site"}, "method": {"name": "r²SCAN supercell at one k-point, searched from several starting structures in PBEsol, relaxed in VASP, given its energies by single points in our DFT code, corrected for its size, and set against HSE06's band edges, with VASP's changes of energy in a larger supercell of 175 atoms", "program": "VASP 6.6.1 for the supercells' structures, with our DFT code for their energies, our DFT code for the band edges and the permittivity, and pydefect 0.10.1 for the correction", "known_error": "Twenty-nine levels of Ti to Cu, nearly all in tetrahedral semiconductors, were 0.2 eV from measured ones on average, but both in gaps of over 3.5 eV were 0.8 too high; formation energies were 0.5 eV off for Schottky and Frenkel pairs, nearly all in halides, and a like calculation of neutral oxygen vacancies was 0.8 eV off; those tests had no larger supercell and no 4d or 5d guest. All those tests but the oxygen vacancies' had VASP's energies for the supercells, and not our DFT code's. The cells weren't relaxed again in our DFT code, which would usually change the energies only slightly. A capture's relaxation and emission peak are more sensitive to that."}, "notes": ["Charges from +3 to +1 were calculated, in a supercell of 63 atoms whose images lie 9.9 Å apart. There, at one mean-value k-point, away from Γ, VASP relaxed 13 defect structures with PBEsol, and then, with r²SCAN, the best at each charge that the defect held. A relaxation stops, often at its first step in the second functional, once it is predicted to gain under 4 meV more in the first or 8 meV in the second, and that gain is counted. One that runs out of steps may have up to 50 meV left. The size correction (after Kumagai and Oba) uses a static permittivity of 9.4 to 13.0 by axis.", "Where W has a partly filled d or f shell, its levels are less sure, since r²SCAN misplaces such a shell.", "Each charge's spin was chosen at a k-point that splits degenerate levels, and in PBEsol unless another came close there, so a higher one may be the true one. Only the nearest neighbours are listed, so longer bonds may be left out. HSE06 often makes so wide a gap too narrow, by a few tenths of an eV or, in the widest, by over 2 eV, so levels may lie further from one edge or both than is given, and one just inside the true gap may be missed. The edges' error also passes into the formation energies of charged states, and of those with a shallow or localised carrier.", "Spin–orbit coupling is left out, though it is strong in the 5d shell of W, so any level or spin that involves that shell is less sure.", "The remaining notes are on the crystal's structure and ground state.", "The gap of an oxide of Zn, Cd, In or tetravalent Sn in r²SCAN is often half the real one."], "caution": "Some of these results are doubtful; see the notes after them.", "values": {"host_band_gap_eV": 3.01, "stable_charges": [3, 2, 1, 0], "further_charges_may_be_stable": true, "transition_levels": [{"charges": "+3/+2", "above_valence_band_eV": 2.07, "below_conduction_band_eV": 0.94}, {"charges": "+2/+1", "above_valence_band_eV": 2.74, "below_conduction_band_eV": 0.27}, {"charges": "+1/0", "above_valence_band_eV": null, "below_conduction_band_eV": null}], "formation_energy_with_fermi_level_at_valence_band_top_eV": {"+3": -6.11, "+2": -4.04, "+1": -1.3, "0": null}, "formation_energy_with_fermi_level_in_mid_gap_eV": -1.6, "growth_for_these_energies": {"favours_the_defect": "most", "chemical_potentials_from_elements_at_0_K_eV": {"W": -0.38, "In": -0.03}, "in_equilibrium_with": ["the phases into which the crystal would decompose, in its place", "solid In₂O₃ from the Materials Project", "solid ZnO from the Materials Project", "solid InO from Alexandria", "solid ZnWO₄ from the Materials Project"]}, "unpaired_electrons": {"+3": 0, "+2": 1, "+1": 2}, "capture_of_a_carrier": {"charge_before": 2, "captures": "hole", "zero_phonon_line_eV": 2.07, "relaxation_energy_eV": null, "mean_phonon_energy_meV": null, "huang_rhys_factor": null, "classical_barrier_to_nonradiative_capture_eV": null, "emission_peak_if_radiative_eV": null, "emission_width_at_300_K_eV": null}}, "structure": {"cell": {"a": 3.311, "c": 25.764}, "sites": [["Zn", "3a", 0, 0, 0], ["In", "3a", 0, 0, 0.2157], ["Ga", "3a", 0, 0, 0.4316], ["O", "3a", 0, 0, 0.0977], ["O", "3a", 0, 0, 0.3553], ["O", "3a", 0, 0, 0.5074], ["O", "3a", 0, 0, 0.9235]], "relaxed_in": "r²SCAN", "starting_structure": "a calculated one from the Materials Project"}, "ground_state": {"method": "r²SCAN", "program": "our DFT code", "energy_above_hull_meV_per_atom": 22, "magnetic_order": "none"}, "notes_on_the_results": {"notes": ["Aligned by the mean electrostatic potential, HSE06's valence-band top lies 0.96 eV below r²SCAN's, and its conduction-band bottom 0.29 eV above r²SCAN's, whose gap is 1.76 eV with the supercell's settings. Unless it is said below, a deep level stays put while those edges move, so its depth changes by that edge's shift.", "The formation energies and levels are from single points in our DFT code with r²SCAN, at the same k-point, on the structures that VASP relaxed: the perfect cell's and the defect's at charges of +3, +2 and +1. The elements' energies are our DFT code's too, as the chemical potentials are. The structures, the spins, the orbitals that decide which states count, the band masses, the changes in the larger supercell and the relaxation that follows a capture are VASP's. So are r²SCAN's own gap and band edges above, and the energy by which the perfect crystal traps a carrier, which therefore compares only roughly with the energies here.", "With r²SCAN, VASP also relaxed the states that are stable or nearly so in a larger supercell, of 175 atoms whose images lie 12.8 Å apart, and corrected them likewise. That changed their energies by −0.03 eV at +3, −0.03 eV at +2 and −0.01 eV at +1. The results include those changes, while the structures, the relaxation that follows a capture and any other state's energy are the first cell's. Counting from the valence-band top, the first cell alone gave (+3/+2) at 2.07 eV; (+2/+1) at 2.72 eV; (+1/0) not settled.", "The level (+1/0) isn't given: a further electron may well be held like the one before it, but this method can't show how deeply. It isn't known whether the defect can turn negative.", "At a charge of +3, it has 6 O at 1.90 to 2.02 Å, where In had 6 O at 2.19 Å. At a charge of +2, with one unpaired electron and 88% of the atoms' spin on one W, it has 6 O at 1.97 to 2.05 Å, where In had 6 O at 2.19 Å. At a charge of +1, with two unpaired electrons and 89% of the atoms' spin on one W, it has 6 O at 2.03 to 2.12 Å, where In had 6 O at 2.19 Å.", "These energies put the crystal 22 meV per atom above its competing phases of other formulas, which is within the functional's error, so it is taken as level with them, which narrows the chemical potentials' range or fixes them.", "At a charge of +2 the defect can capture a hole from the valence-band top, which frees 2.07 eV. The energy that the atoms then give to phonons is too sensitive to the small forces that were left on the initial structure, so it isn't given, and nor is what follows from it. Any error in HSE06's gap passes into these energies. Transitions within W's own d or f shells weren't calculated. The hole is taken from its band's edge, though by this method it first traps itself in this crystal, by perhaps 0.25 eV, which would lower the zero-phonon line by as much.", "These numbers aren't settled, and are only for information. With the Fermi level at the valence-band top, the formation energy came out at 1.68 eV or less at a charge of 0. A bound isn't a run's energy, but that of the next charge with a weakly bound carrier added.", "O₂ is taken as no richer than at 1000 K and 1 bar, and all else is at 0 K. With the Fermi level less than 2.04 eV above the valence-band top its energy is below zero, so it would form until it had pushed the Fermi level back.", "The functionals r²SCAN and HSE06 agree that this defect can turn positive (a donor level), and that it is stable at a charge of +3, +2, +1 and 0. A level counts here however deep it is, and needn't dope the crystal. Further charges may be stable in each. Of the levels that can be compared, (+3/+2) differs most: r²SCAN and HSE06 put it 69% and 57% of the way up their gaps, and differ by 12% of the gap. Levels that aren't settled in r²SCAN or HSE06 are left out of this comparison, and the functionals may differ more on those. These results aren't independent: the hybrid starts from r²SCAN's structures and spins and tries no other charge, and r²SCAN takes HSE06's band edges. The defect wasn't calculated in DD-RSH-CAM. The programs differ too, since r²SCAN's energies are our DFT code's and a hybrid's are VASP's, which can account for part of any disagreement. In r²SCAN, the two programs put this defect's levels up to 0.14 eV apart, or 4.6% of the gap."]}, "run_times": {"this_property": ["Our DFT code, r²SCAN single point, 5 runs: from 4 s (7 atoms, 121 k-points) to 43 s (63 atoms, 1 k-point, spin-polarised, charged cell) on 4 vCPUs, summing to 1.9 min.", "Our DFT code, HSE06 single point with band energies (7 atoms, 121 k-points, bands at 3 k-points): 31 s on 16 vCPUs (AMD EPYC).", "Our DFT code, r²SCAN single point with band energies (7 atoms, 432 k-points, bands at 4 k-points): 5 s on 4 vCPUs (AMD EPYC).", "Our DFT code, r²SCAN DFPT Γ-point phonons, permittivity and Born charges with their ground state (7 atoms, 256 k-points, further k-points of its own for the field's response): 15 s on 16 vCPUs (AMD EPYC).", "pydefect, finite-size charge corrections, 21 runs: 1 to 3 s each on 4 vCPUs (AMD EPYC), summing to 47 s.", "Its runs, timed or not, include those on the perfect crystal, and any on an element, but not those behind its hull of competing phases."]}}